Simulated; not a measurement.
{"formula": "La2Si2O7", "space_group": "C2/m", "property": "point defect", "of": {"defect": "N on O's site", "site": ["O", "2c", 0, 0, 0.5]}, "method": {"name": "r²SCAN supercell at one k-point, searched from several starting structures in PBEsol, relaxed in VASP, given its energies by single points in our DFT code, corrected for its size, and set against HSE06's band edges", "program": "VASP 6.6.1 for the supercells' structures, with our DFT code for their energies, our DFT code for the band edges and the permittivity, and pydefect 0.10.1 for the correction", "known_error": "Twenty-four acceptors' levels were 0.26 eV from measured ones on average, and mostly too deep; formation energies were 0.5 eV off for Schottky and Frenkel pairs, nearly all in halides, and a like calculation of neutral oxygen vacancies was 0.8 eV off. All those tests but the oxygen vacancies' had VASP's energies for the supercells, and not our DFT code's. The cells weren't relaxed again in our DFT code, which would usually change the energies only slightly. A capture's relaxation and emission peak are more sensitive to that."}, "notes": ["Charges from +1 to −1 were calculated, in a supercell of 66 atoms whose images lie 9.5 Å apart. There, at one mean-value k-point, away from Γ, VASP relaxed twelve defect structures with PBEsol, and then, with r²SCAN, the best at each charge that the defect held. A relaxation stops, often at its first step in the second functional, once it is predicted to gain under 4 meV more in the first or 8 meV in the second, and that gain is counted. One that runs out of steps may have up to 50 meV left. The size correction (after Kumagai and Oba) uses a static permittivity of 9.8 to 11.5 by axis. Of three sites it is on the one that is lowest at a charge of −1, by 0.52 and 0.68 eV in PBEsol. Its other charges were started only there, and on another site its levels may differ.", "Each charge's spin was chosen at a k-point that splits degenerate levels, and in PBEsol unless another came close there, so a higher one may be the true one. Only the nearest neighbours are listed, so longer bonds may be left out. HSE06 often makes so wide a gap too narrow, by a few tenths of an eV or, in the widest, by over 2 eV, so levels may lie further from one edge or both than is given, and one just inside the true gap may be missed. The edges' error also passes into the formation energies of charged states, and of those with a shallow or localised carrier.", "The remaining notes are on the crystal's structure and ground state.", "The gap in r²SCAN is typically 20 to 30% too narrow, by our tests."], "caution": "Some of these results are doubtful; see the notes after them.", "structure": {"cell": {"a": 7.269, "b": 9.497, "c": 4.771, "beta": 100.81}, "sites": [["La", "4g", 0, 0.3029, 0], ["Si", "4i", 0.2116, 0, 0.4194], ["O", "2c", 0, 0, 0.5], ["O", "4i", 0.3647, 0, 0.7146], ["O", "8j", 0.2344, 0.1415, 0.2347]], "relaxed_in": "r²SCAN", "starting_structure": "a calculated one from the Alexandria database"}, "values": {"host_band_gap_eV": 6.22, "stable_charges": [1, 0, -1], "transition_levels": [{"charges": "+1/0", "above_valence_band_eV": null, "below_conduction_band_eV": null}, {"charges": "0/-1", "above_valence_band_eV": 2.38, "below_conduction_band_eV": 3.85}], "formation_energy_with_fermi_level_at_valence_band_top_eV": {"+1": null, "0": 2.34, "-1": 4.72}, "formation_energy_with_fermi_level_in_mid_gap_eV": 1.61, "growth_for_these_energies": {"favours_the_defect": "most", "chemical_potentials_from_elements_at_0_K_eV": {"N": -1.03, "O": -3.68}, "in_equilibrium_with": ["the phases into which the crystal would decompose, in its place", "N₂ gas at 1000 K and 1 bar", "solid SiO₂ from the Materials Project", "solid Si₂ON₂ from the Materials Project"]}, "unpaired_electrons": {"+1": null, "0": 1, "-1": 0}, "capture_of_a_carrier": {"charge_before": 0, "captures": "electron", "zero_phonon_line_eV": 3.85, "relaxation_energy_eV": 1.27, "mean_phonon_energy_meV": 77, "huang_rhys_factor": null, "classical_barrier_to_nonradiative_capture_eV": null, "emission_peak_if_radiative_eV": 2.57, "emission_width_at_300_K_eV": 0.78}}, "ground_state": {"method": "r²SCAN", "program": "our DFT code", "energy_above_hull_meV_per_atom": 62, "magnetic_order": "none"}, "notes_on_the_results": {"notes": ["Aligned by the mean electrostatic potential, HSE06's valence-band top lies 0.76 eV below r²SCAN's, and its conduction-band bottom 0.37 eV above r²SCAN's, whose gap is 5.09 eV with the supercell's settings. Unless it is said below, a deep level stays put while those edges move, so its depth changes by that edge's shift.", "The formation energies and levels are from single points in our DFT code with r²SCAN, at the same k-point, on the structures that VASP relaxed: the perfect cell's and the defect's at charges of +1, 0 and −1. The elements' energies are our DFT code's too, as the chemical potentials are. The structures, the spins, the orbitals that decide which states count and the relaxation that follows a capture are VASP's. So are r²SCAN's own gap and band edges above.", "At a charge of −1, it has 2 Si at 1.69 Å, where O had 2 Si at 1.65 Å, and lies 0.6 Å off the site. At a charge of 0, with one unpaired electron and 73% of the atoms' spin on one N, it has 2 Si at 1.74 Å, where O had 2 Si at 1.65 Å, and lies 0.3 Å off the site. At a charge of +1, with two unpaired electrons and 68% of the atoms' spin on one N, it has 2 Si at 1.81 Å, where O had 2 Si at 1.65 Å.", "These energies put the crystal 16 meV per atom above its competing phases of other formulas, which is within the functional's error, so it is taken as level with them, which narrows the chemical potentials' range or fixes them.", "At a charge of 0 the defect can capture an electron from the conduction-band bottom, which frees 3.85 eV. The atoms then move, by 3.5 amu^½ Å in mass-weighted distance, and give 1.27 eV to phonons, so the emission peaks at 2.57 eV. Of that relaxation, 0.44 eV is the correction for the cell's size, mostly for the ions' polarisation beyond it. The motion and its forces are only those within the cell. By the forces that set off that motion, the phonons' mean energy is 77 meV. That makes the band 0.74 eV wide at half its height in the cold, and 0.78 eV at 300 K. The classical barrier to capture and the Huang–Rhys factor are too sensitive to the small forces that were left on the initial structure to be given. Any error in HSE06's gap passes into these energies. Stiff modes rule the phonons' mean energy, so a Huang–Rhys factor made from it would be a lower bound. In our tests in GaN, this method's emission peaks were 0.15 to 0.9 eV too low.", "Much of the conduction-band bottom lies on La, whose 4f levels r²SCAN misplaces, so the defect's levels are less sure than usual.", "N₂ and O₂ are taken as no richer than at 1000 K and 1 bar, and all else is at 0 K. With the Fermi level less than 1.50 eV below the conduction-band bottom its energy is below zero, so it would form until it had pushed the Fermi level back.", "With two or more holes, this defect may have a lower structure than the search found, since the atoms around it can then bond or move in more ways than were tried. So the values that this is likeliest to change aren't given, and the others are for the structures that were found.", "The remaining notes are on the crystal's structure and ground state.", "The crystal lies 62 meV per atom above another structure of this formula, in space group P4_1."]}, "run_times": {"this_property": ["Our DFT code, r²SCAN single point (11 atoms, 75 k-points): 8 s on 4 vCPUs (AMD EPYC).", "Our DFT code, HSE06 single point with band energies (11 atoms, 36 k-points, bands at 3 k-points): 42 s on 16 vCPUs (AMD EPYC).", "Our DFT code, r²SCAN single point with band energies (11 atoms, 135 k-points, bands at 4 k-points): 10 s on 4 vCPUs (AMD EPYC).", "Our DFT code, r²SCAN DFPT Γ-point phonons, permittivity and Born charges with their ground state (11 atoms, 75 k-points, further k-points of its own for the field's response): 17 s on 16 vCPUs (AMD EPYC).", "pydefect, finite-size charge corrections, 12 runs: 2 to 3 s each on 4 vCPUs (Intel Xeon), summing to 25 s.", "Our DFT code, r²SCAN single point, 4 runs (66 atoms, 1 k-point): from 19 s to 39 s (spin-polarised, charged cell) on 4 vCPUs (Intel Xeon), summing to 1.9 min.", "Its runs, timed or not, include those on the perfect crystal, and any on an element, but not those behind its hull of competing phases."]}}